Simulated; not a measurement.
{"formula": "MgNiNpO6", "space_group": "C2/c", "property": "electric field gradients and quadrupole couplings", "method": {"name": "r²SCAN+U (U = 2.4 eV on Ni and 1 eV on Np)", "program": "our DFT code", "known_error": "In our tests on 74 crystals, none a known magnet or with a U, 83 quadrupole couplings lay typically 10% from the measured ones, but small ones can be far off, and in four salts with nearly degenerate d orbitals Fe's Mössbauer splittings were mostly 1.6 to 3 times too large."}, "notes": ["The gradients are for atoms at rest. Vzz is the tensor's principal value of largest size. A coupling is the size of eQVzz/h, for the isotope's tabulated quadrupole moment Q (Stone, IAEA, INDC(NDS)-0833, 2021). A site's number counts its element's sites in the structure's order.", "Spin–orbit coupling is left out, which can move the gradients at and beside Np. In our tests it moved some heavy elements' by next to nothing, and Bi's in Bi₂Se₃ by over half.", "The gradient at Ni is less sure than the known error says. In our repeats of gradients over 0.3 × 10²¹ V/m² that passed our other checks, our DFT code's and VASP's sizes differed by over a quarter at 17 of 48 sites of Ni and 12 of 44 of Ir, against 4% of all others.", "The gradients are those of the magnetic state, whose order, uneven filling of the orbitals or slight distortion can give a site a gradient or an asymmetry that the structure's symmetry forbids. Where it makes a site's atoms differ, the largest is given. An NQR line leaves out the hyperfine field of that order, which would split it.", "The remaining notes are on the crystal's structure and ground state.", "In our tests on oxides, the gap in r²SCAN with a U missed measured ones by 0.5 eV on average, and was about as often too wide as too narrow.", "With spin–orbit coupling a gap in r²SCAN+U is usually too narrow, so it needn't be nearer the real one than the gap without.", "r²SCAN+U can choose the wrong magnetic order, or give one to a crystal that really has none."], "caution": "Some of these results are doubtful; see the notes after them.", "structure": {"cell": {"a": 5.239, "b": 8.61, "c": 9.098, "beta": 91.69}, "sites": [["Mg", "4a", 0, 0, 0], ["Ni", "4e", 0, 0.3258, 0.25], ["Np", "4e", 0, 0.6653, 0.25], ["O", "8f", 0.1479, 0.489, 0.3678], ["O", "8f", 0.1607, 0.1709, 0.3636], ["O", "8f", 0.1627, 0.1731, 0.8709]], "relaxed_in": "r²SCAN+U (U = 2.4 eV on Ni and 1 eV on Np)", "starting_structure": "a calculated one from the Alexandria database"}, "values": {"sites": {"Mg": {"Vzz_1e21_V_per_m2": 0.88, "asymmetry": 0.19, "Vzz_axis": "towards a neighbouring O", "isotope": "25Mg", "quadrupole_coupling_size_MHz": 4.24, "highest_NQR_line_MHz": 1.26}, "Ni": {"Vzz_1e21_V_per_m2": -4.62, "asymmetry": 0.06, "isotope": "61Ni", "quadrupole_coupling_size_MHz": 18.1, "highest_NQR_line_MHz": 9.04}, "Np": {"Vzz_1e21_V_per_m2": null}, "O1": {"Vzz_1e21_V_per_m2": -7.1, "asymmetry": 0.98, "isotope": "17O", "quadrupole_coupling_size_MHz": 4.39, "highest_NQR_line_MHz": 1.17}, "O2": {"Vzz_1e21_V_per_m2": 7.71, "asymmetry": 0.97, "isotope": "17O", "quadrupole_coupling_size_MHz": 4.78, "highest_NQR_line_MHz": 1.27}, "O3": {"Vzz_1e21_V_per_m2": -4.64, "asymmetry": 0.43, "isotope": "17O", "quadrupole_coupling_size_MHz": 2.87, "highest_NQR_line_MHz": 0.834}}}, "ground_state": {"method": "r²SCAN+U", "program": "our DFT code", "energy_above_hull_meV_per_atom": 151, "magnetic_order": "antiferromagnetic", "kind_of_order_is_decided_in_this_method": false}, "notes_on_the_results": {"notes": ["In 10²¹ V/m², Vzz comes out as −35.4 (asymmetry 0.93) at Np. That isn't given as a value, since the f shell may be partly filled, and this calculation can't be relied on for which of its orbitals are filled.", "Where the asymmetry is near 1, Vzz's sign and axis say little.", "The remaining notes are on the crystal's structure and ground state.", "The crystal's relaxation began in space group P-31c with 18 atoms in the primitive cell, and didn't keep that symmetry.", "The magnetic order is undecided, since the lowest states are too close to rank with confidence.", "The gap depends on the order: in r²SCAN+U and on the same k-points, another state, with a net moment of 1.0 μB per formula unit, has a gap that is 0.21 eV narrower.", "Against the structure on which the magnetic orders were first compared, the lowest one's relaxation strains the crystal by up to 3.4% and shifts atoms by up to 0.09 Å.", "The electrons with a U may settle in several states, and this is the lowest that a search found in this cell.", "The ground state's band edges weren't searched for again with spin–orbit coupling, so its gap with that may be too wide."]}, "run_times": {"this_property": ["Our DFT code, r²SCAN+U single point with electric field gradients (36 atoms, 112 k-points, spin-polarised): 1.7 min on 16 vCPUs (Intel Xeon)."]}}